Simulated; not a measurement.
{"formula": "Sr2NiTeO6", "space_group": "Fm-3m", "property": "surface energy and band edges", "of": {"face": "(1 0 0)", "termination": "half a plane of Sr2O2, with NiTeO4 at 1.95 Å, Sr2O2 at 3.92 Å and NiTeO4 at 5.90 Å beneath it as cut"}, "method": {"name": "r²SCAN+U (U = 2.4 eV on Ni) on a slab, with HSE06 for the band edges that are marked so", "program": "dft", "known_error": "Magnets with a gap are untested, and on ten faces of other crystals ionisation energies were on average 0.8 eV too low in r²SCAN and 0.4 eV off in HSE06, and up to 1.7 and 1.1 too low. No slab in those tests had a U."}, "notes": ["The slab was started in the crystal's magnetic order, and no other was tried at the face.", "The band edges are the crystal's own, and leave out the face's states in the gap.", "The moments are sizes, for each element's outermost atoms, however deep those lie. Each is within a sphere whose radius is about 0.4 of its atom's shortest bond, so a change in that bond at the face changes the value by that alone.", "The cut leaves half of one plane on each side, and a face that ends in a whole plane can have very different values.", "The cut breaks 38.3 Sr–O (2.80 Å) and 6.4 Ni–O (2.04 Å) bonds per nm², for the two new faces together.", "With a U, the d or f electrons at a face may have several states, and no other was sought.", "The slab is bare and stoichiometric. A learned potential (PET-OMat) chose its cut and starting positions, from which r²SCAN+U relaxed it, with its middle held. A reconstruction may have been missed.", "The values leave out spin–orbit coupling.", "The remaining notes are on the crystal's structure and ground state.", "In our tests on oxides of divalent Mn or Ni, the gap in r²SCAN with a U was mostly too narrow, by up to 1.8 eV.", "r²SCAN+U can choose the wrong magnetic order, or give one to a crystal that really has none."], "caution": "Some of these results are doubtful; see the notes after them.", "structure": {"cell": {"a": 7.917}, "sites": [["Sr", "8c", 0.25, 0.25, 0.25], ["Ni", "4a", 0, 0, 0], ["Te", "4b", 0.5, 0.5, 0.5], ["O", "24e", 0.2583, 0, 0]], "relaxed_in": "r²SCAN+U (U = 2.4 eV on Ni)", "starting_structure": "a calculated one from the Materials Project", "slab": {"atoms": 60, "thickness_A": 23.7, "surface_cell": {"a": 5.6, "b": 5.6, "gamma": 90.0}}}, "values": {"surface_energy_J_per_m2": null, "ionisation_energy_eV": 4.39, "electron_affinity_eV": 1.63, "ionisation_energy_hse06_eV": 4.89, "electron_affinity_hse06_eV": 1.3, "gap_at_face_eV": 2.32, "filled_surface_states_above_valence_top_eV": 0.22, "empty_surface_states_below_conduction_bottom_eV": 0.21, "tensile_surface_stress_averaged_over_directions_N_per_m": 1.5, "outer_atoms_move_out_from_slab_middle_A": {"O": 0.06, "Sr": -0.34}, "moment_within_spheres_of_topmost_atoms_μB": {"Ni": 1.64}, "their_moment_within_spheres_in_the_crystal_μB": {"Ni": 1.7}}, "ground_state": {"method": "r²SCAN+U", "program": "dft", "energy_above_hull_meV_per_atom": 10, "magnetic_order": "antiferromagnetic"}, "notes_on_the_results": {"notes": ["Relaxed in a learned potential, the crystal would itself distort in this face's cell. That may have lowered the surface energy by up to 0.14 J/m², so it isn't given as a value. The slab's free planes may have distorted too, so its other values are less sure.", "Another cut of this face, which the learned potential puts about as low or lower, wasn't calculated to the end or failed a check.", "The remaining notes are on the crystal's structure and ground state.", "The crystal lies 10 meV per atom above another structure of this formula, one from the Materials Project in space group C2/m."]}, "run_times": {"this_property": ["The learned potential PET-OMat, first guess at the structure, which DFT may not use (20 atoms): 9 s on 4 vCPUs (AMD EPYC).", "The learned potential PET-OMat, screening and relaxations of candidate slabs, 4 runs: from 69 s (at most 96 atoms, 1 face) to 5.7 min (at most 96 atoms, 6 faces) on 16 vCPUs, summing to 14 min.", "r²SCAN+U relaxation in a fixed cell, 8 runs (spin-polarised, cell with vacuum): from 35 s (40 atoms, 9 k-points, 5 steps) to 4.5 min (100 atoms, 6 k-points, 7 steps) on 16 vCPUs, summing to 13 min.", "r²SCAN+U single point, 11 runs (spin-polarised, cell with vacuum): from 25 s (40 atoms, 25 k-points) to 4.4 min (100 atoms, 12 k-points) on 16 vCPUs (Intel Xeon), summing to 14 min.", "r²SCAN+U single point, 6 runs (spin-polarised): from 21 s (20 atoms, 5×5×5 k-mesh) to 80 s (40 atoms, 6 k-points, cell with vacuum) on 4 vCPUs (Intel Xeon), summing to 4.4 min.", "r²SCAN+U single point with band energies, 4 runs (spin-polarised, cell with vacuum): from 79 s (60 atoms, 12 k-points, bands at 22 k-points) to 9.8 min (100 atoms, 12 k-points, bands at 18 k-points) on 16 vCPUs (Intel Xeon), summing to 15 min.", "r²SCAN+U single point with band energies (20 atoms, 32 k-points, bands at 1 k-point, spin-polarised): 17 s on 4 vCPUs (Intel Xeon).", "HSE06 single point with band energies (20 atoms, 32 k-points, bands at 1 k-point, spin-polarised): 36 s on 16 vCPUs (AMD EPYC).", "HSE06 single point, 4 runs (spin-polarised, cell with vacuum): from 3.0 min to 4.7 min (both of those: 40 atoms, 9 k-points) on 16 vCPUs (Intel Xeon), summing to 15 min.", "Together these used 19 vCPU-hours.", "These runs were for 4 cuts of its faces together."]}}